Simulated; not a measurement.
{"material": "LuB4", "space_group": "P4/mbm (127)", "method": "Plane-wave PAW DFT in our DFT code, on a perfect, fully ordered crystal, which may really be disordered, or stable only at another pressure or temperature. The main method, r²SCAN, relaxed it at 0 K within its space group, and searched its primitive cell for a lower electronic or magnetic state. Its Fermi surface is in r²SCAN, PBEsol, LAK (the meta-GGA of Lebeda, Aschebrock and Kümmel), HSE06 and r²SCAN with spin–orbit coupling, all from that structure and any moments, with no further search. Spin–orbit coupling is left out unless it's named. The interpolated bands were cut into sheets at a row of energies, for a thermal mean at 295 K, and Chambers's formula was summed over the electrons' semiclassical orbits on them, without magnetic breakdown. Except in any section on phonons, the scattering isn't calculated. Every state is assumed to have either the same mean free path λ or the same relaxation time, whose size then cancels from the weak-field Hall coefficient. In r²SCAN with spin–orbit coupling the sheets are the program's coarser ones, since the run with the usual ones failed. The Hall tensors for assumed scattering in r²SCAN with spin–orbit coupling, at 295 K, and any bands' parts of them, come instead from further runs, in which our own code summed the weak-field limit of Chambers's formula over the sheets' triangles, with no orbits. Those sheets were cut at the usual accuracy, though in r²SCAN with spin–orbit coupling without the program's optional refinement.", "definitions": "The Hall tensor R is that of E = (R B) × J, and is negative for electrons. Its mean is a third of its trace. The Hall density is 1/|eR|, from that mean, and counts the carriers only for a single round pocket. ρλ is the resistivity times an equal path, and its mean is that of the mean conductivity. The Hall mobility is the size of the mean R over the mean resistivity, so in an anisotropic metal it mixes directions. It's left out where the anisotropy is extreme, or puts it above the mobility for every choice of axes. The ballistic conductance is per area of the named plane. x lies along a, y in the plane of a and b, and z at right angles to both.", "tests": "Our tests, as shares of a Hall tensor's largest component (or of 0.5e-10 m³/C, if that is more), for assumed scattering: in the main method, finer meshes and sheets moved about 4,000 metals' tensors at 0 K by a median 0.3%, about one in 100 by over 10%, and the worst by 56%. Our own sum over the triangles stands in for the orbits where the usual sheets failed, where ρλ differs over tenfold between directions, or where the tensors at 0 and 295 K lie very far apart. In PBEsol, VASP with BoltzTraP2 repeated 131 cells of up to 8 atoms within a median 2.5% for equal paths and 5% for equal times, though a tenth were over about 20% off, and the worst 73%. The finer settings moved the mean transverse magnetoresistance at 100 T nm by a median 0.3% of itself and up to 20%, where it's over 0.001%. HSE06's k-mesh is twice as coarse as the others', and neither it nor the phonons' meshes were tested.", "lab_check": "Our Hall coefficients missed their lab check, which was fixed beforehand for equal paths. In 15 nonmagnetic compounds at room temperature, two of them silicides and none an aluminide, the main method's differed from the measured ones by a median 59%, with one sign wrong, and 5 of 14 elements' signs were wrong too. For equal times the compounds' differed by 57%, with no sign wrong. With the phonons' own scattering they differed by 39%, with no sign wrong, in the 14 that gave a value. Most of the measurements are of films or were read off figures, and three doubtful ones were left out. Other studies of three of our worst misses, which we looked for only afterwards, differ from those used by up to tenfold and lie nearer to ours, so these figures may overstate our errors up to twofold.", "series": ["The B–Lu system: Hall coefficients"], "doubts": ["Some of these results are doubtful; see the notes after them."], "with_the_phonons'_scattering": "Its phonons weren't calculated, so its stability is unchecked too.", "Hall_coefficient_at_295_K_for_assumed_scattering_1e-10_m3_C": {"r²SCAN": {"equal_mean_free_paths": {"field along a": -1.64, "field along c": -11.2, "mean": -4.83}, "equal_relaxation_times": {"field along a": -3.46, "field along c": -13.8, "mean": -6.91}}, "PBEsol": {"equal_mean_free_paths": {"field along a": -2.31, "field along c": -10.1, "mean": -4.9}, "equal_relaxation_times": {"field along a": -4.25, "field along c": -13.7, "mean": -7.38}}, "LAK": {"equal_mean_free_paths": {"field along a": -1.65, "field along c": -11.0, "mean": -4.77}, "equal_relaxation_times": {"field along a": -3.37, "field along c": -13.0, "mean": -6.57}}, "HSE06": {"equal_mean_free_paths": {"field along a": -2.49, "field along c": -10.1, "mean": -5.03}, "equal_relaxation_times": {"field along a": -4.67, "field along c": -13.7, "mean": -7.68}}, "r²SCAN with spin–orbit coupling": {"equal_mean_free_paths": {"field along a": -1.69, "field along c": -11.3, "mean": -4.89}, "equal_relaxation_times": {"field along a": -3.49, "field along c": -14.4, "mean": -7.12}}}, "its_mean_for_equal_paths": {"sign": "All 5 methods with a value have it negative, though they share that assumption.", "range_across_methods_1e-10_m3_C": 0.26, "as_percent_of_their_mean_size": 5.3}, "from_that_mean": {"r²SCAN": {"sign": "as of electrons", "Hall_density_1e22_per_cm3": 1.29, "Hall_density_per_atom": 0.126, "Hall_mobility_for_each_nm_of_path_cm2_V_s": 1.68}, "PBEsol": {"sign": "as of electrons", "Hall_density_1e22_per_cm3": 1.27, "Hall_density_per_atom": 0.124, "Hall_mobility_for_each_nm_of_path_cm2_V_s": 1.7}, "LAK": {"sign": "as of electrons", "Hall_density_1e22_per_cm3": 1.31, "Hall_density_per_atom": 0.128, "Hall_mobility_for_each_nm_of_path_cm2_V_s": 1.67}, "HSE06": {"sign": "as of electrons", "Hall_density_1e22_per_cm3": 1.24, "Hall_density_per_atom": 0.121, "Hall_mobility_for_each_nm_of_path_cm2_V_s": 1.69}, "r²SCAN with spin–orbit coupling": {"sign": "as of electrons", "Hall_density_1e22_per_cm3": 1.28, "Hall_density_per_atom": 0.124, "Hall_mobility_for_each_nm_of_path_cm2_V_s": 1.7}}, "by_band_in_r²SCAN_for_equal_paths": {"about": "The bands near the Fermi level, upwards in energy, but for those with next to no part. Two that a screw axis sticks together on a face of the zone count as one.", "bands": [{"percent_of_the_conductivity": 48.4, "part_of_the_mean_Hall_coefficient_1e-10_m3_C": 11.4}, {"percent_of_the_conductivity": 51.6, "part_of_the_mean_Hall_coefficient_1e-10_m3_C": -16.3}]}, "magnetoresistance": {"about": "The rise of the resistivity in a field, in % and to no finer than 0.001, for equal paths. It depends only on the field times the path. A mean is over fields and currents along x, y and z. These values have no lab check.", "transverse_mean": {"r²SCAN": {"100 T nm": 3.4, "1000 T nm": 97.0}, "PBEsol": {"100 T nm": 3.4, "1000 T nm": 98.0}, "LAK": {"100 T nm": 3.4, "1000 T nm": 97.0}, "HSE06": {"100 T nm": 3.4, "1000 T nm": 99.0}, "r²SCAN with spin–orbit coupling": {"100 T nm": 3.9, "1000 T nm": 100.0}}, "longitudinal_mean": {"r²SCAN": {"100 T nm": 1.6, "1000 T nm": 26.0}, "PBEsol": {"100 T nm": 1.6, "1000 T nm": 26.0}, "LAK": {"100 T nm": 1.6, "1000 T nm": 25.0}, "HSE06": {"100 T nm": 1.5, "1000 T nm": 25.0}, "r²SCAN with spin–orbit coupling": {"100 T nm": 1.5, "1000 T nm": 24.0}}, "in_r²SCAN_at_100_T_nm": {"field along x": {"current along x": 1.9, "current along y": 3.1, "current along z": 4.3}, "field along y": {"current along x": 3.1, "current along y": 1.9, "current along z": 4.3}, "field along z": {"current along x": 2.7, "current along y": 2.7, "current along z": 0.94}}}, "Fermi_surface": {"r²SCAN": {"rho_lambda_1e-16_ohm_m2": {"along a": 40.6, "along c": 18.1, "mean": 28.7}, "mean_speed_1e5_m_s": 7.51, "ballistic_conductance_1e15_S_m2": {"(001)": 0.358, "(100)": 0.215, "(110)": 0.209, "(101)": 0.323, "(111)": 0.3}}, "PBEsol": {"rho_lambda_1e-16_ohm_m2": {"along a": 41.0, "along c": 18.2, "mean": 28.9}, "mean_speed_1e5_m_s": 7.05, "ballistic_conductance_1e15_S_m2": {"(001)": 0.357, "(100)": 0.213, "(110)": 0.207, "(101)": 0.321, "(111)": 0.298}}, "LAK": {"rho_lambda_1e-16_ohm_m2": {"along a": 40.7, "along c": 17.9, "mean": 28.6}, "mean_speed_1e5_m_s": 7.69, "ballistic_conductance_1e15_S_m2": {"(001)": 0.362, "(100)": 0.215, "(110)": 0.209, "(101)": 0.326, "(111)": 0.302}}, "HSE06": {"rho_lambda_1e-16_ohm_m2": {"along a": 42.3, "along c": 18.8, "mean": 29.8}, "mean_speed_1e5_m_s": 8.21, "ballistic_conductance_1e15_S_m2": {"(001)": 0.346, "(100)": 0.206, "(110)": 0.201, "(101)": 0.312, "(111)": 0.289}}, "r²SCAN with spin–orbit coupling": {"rho_lambda_1e-16_ohm_m2": {"along a": 40.7, "along c": 18.2, "mean": 28.8}, "mean_speed_1e5_m_s": 7.45, "ballistic_conductance_1e15_S_m2": {"(001)": 0.357, "(100)": 0.214, "(110)": 0.208, "(101)": 0.322, "(111)": 0.299}}}, "at_0_K": {"Hall_coefficient_1e-10_m3_C": {"r²SCAN": {"equal_mean_free_paths": {"field along a": -1.59, "field along c": -11.3, "mean": -4.83}, "equal_relaxation_times": {"field along a": -3.38, "field along c": -13.8, "mean": -6.86}}}, "largest_change_of_a_component_with_finer_meshes_and_sheets_in_r²SCAN": {"equal_mean_free_paths": {"1e-10_m3_C": 0.012, "percent_of_the_largest_component": 0.1}, "equal_relaxation_times": {"1e-10_m3_C": 0.013, "percent_of_the_largest_component": 0.1}}}, "copper_calculated_likewise": {"Hall_coefficient_at_295_K_1e-10_m3_C": {"with_the_phonons'_scattering": {"r²SCAN": -0.399, "PBEsol": -0.389, "RPBE": -0.477}, "equal_mean_free_paths": {"r²SCAN": -0.357, "PBEsol": -0.358, "LAK": -0.35, "HSE06": -0.375}, "equal_relaxation_times": {"r²SCAN": -0.452, "PBEsol": -0.453, "LAK": -0.444, "HSE06": -0.472}}, "transverse_magnetoresistance_at_100_T_nm_percent": {"r²SCAN": 0.027, "PBEsol": 0.027, "LAK": 0.027, "HSE06": 0.028}}, "structure_in_r²SCAN": {"conventional_cell": {"lengths_A": [7.0146, 7.0146, 3.9617], "angles_deg": [90.0, 90.0, 90.0]}, "primitive_vectors_A": [[7.0146, 0.0, 0.0], [0.0, 7.0146, 0.0], [0.0, 0.0, 3.9617]], "fractional_sites": [["Lu", 0.18, 0.68, 0.0], ["Lu", 0.82, 0.32, 0.0], ["Lu", 0.32, 0.18, 0.0], ["Lu", 0.68, 0.82, 0.0], ["B", 0.0, 0.0, 0.2021], ["B", 0.5, 0.5, 0.7979], ["B", 0.0, 0.0, 0.7979], ["B", 0.5, 0.5, 0.2021], ["B", 0.4132, 0.9132, 0.5], ["B", 0.5868, 0.0868, 0.5], ["B", 0.0868, 0.4132, 0.5], ["B", 0.9132, 0.5868, 0.5], ["B", 0.0385, 0.1768, 0.5], ["B", 0.9615, 0.8232, 0.5], ["B", 0.8232, 0.0385, 0.5], ["B", 0.1768, 0.9615, 0.5], ["B", 0.4615, 0.6768, 0.5], ["B", 0.5385, 0.3232, 0.5], ["B", 0.6768, 0.5385, 0.5], ["B", 0.3232, 0.4615, 0.5]]}, "notes_on_the_results": {"doubts": ["In r²SCAN its bands' parts of the mean Hall coefficient for equal paths nearly cancel, so unequal scattering could change even its sign.", "In r²SCAN its ρλ differs 2.2-fold between directions, so a polycrystal's Hall coefficient can lie far from this mean."]}, "run_times": ["r²SCAN relaxation of the crystal, with a search for lower electronic states, in our DFT code (20 atoms): 258 s on 32 vCPUs (Intel Xeon).", "r²SCAN Fermi sheets at 295 K, with their orbits in a magnetic field, in our DFT code (20 atoms): 251 s on 16 vCPUs (Intel Xeon).", "r²SCAN Fermi sheets at 0 K, with their orbits in a magnetic field, in our DFT code, 2 runs (20 atoms): 21 to 146 s each on 16 vCPUs (AMD EPYC, Intel Xeon).", "PBEsol Fermi sheets at 295 K, with their orbits in a magnetic field, in our DFT code (20 atoms): 112 s on 16 vCPUs (AMD EPYC).", "LAK Fermi sheets at 295 K, with their orbits in a magnetic field, in our DFT code (20 atoms): 183 s on 16 vCPUs (Intel Xeon).", "HSE06 Fermi sheets at 295 K, with their orbits in a magnetic field, in our DFT code (20 atoms): 209 s on 16 vCPUs (Intel Xeon).", "r²SCAN with spin–orbit coupling Fermi sheets at 295 K, with their orbits in a magnetic field, in our DFT code, in which at least one calculation stopped for want of memory: 310 s on 16 vCPUs (Intel Xeon).", "r²SCAN with spin–orbit coupling Fermi sheets at 295 K, with their orbits in a magnetic field, in our DFT code (20 atoms): 124 s on 16 vCPUs (Intel Xeon).", "r²SCAN with spin–orbit coupling Fermi sheets at 295 K, for the sum over their triangles, in our DFT code (20 atoms): 124 s on 16 vCPUs (AMD EPYC)."]}